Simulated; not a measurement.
{"series": "Si_S in monolayer MoS₂", "what_changes": "the biaxial strain", "about": "These values are gathered from the members' own records, and the series may have further members that aren't given here. A pair of members is compared in the methods that have both. The methods disagree on it if two put it in opposite orders, each by more than any stated margin, and it's otherwise too close to tell if one is within that margin. Signs are counted likewise. A percentage is null where the mean size is within the margin. Agreement between methods doesn't show that they're right.", "quantities": [{"quantity": "the neutral defect's formation energy, with every element from its own phase, in eV", "methods_and_checks": ["Plane-wave DFT, of single defects or pairs in free-standing monolayers, in cells of 72 to 252 sites at Γ, with no spin–orbit coupling. Each charge's lowest shape and spin was searched for, and charged cells are corrected to a lone defect. HSE06, r²SCAN+rVV10 and rev-vdW-DF2 are relaxed on their own lattices. The screened hybrid, whose exact exchange follows the sheet's screening, is a single point on HSE06's structure. X_Y is X on a site of Y, v a vacancy, ad an adatom and i an interstitial. The levels missed their lab check, by about 15% of the gap against 12 that were measured on substrates, and ordered those no better than chance. HSE06's type of doping was right in 24 of 26 cases. No formation energy was checked against a measurement."], "members": [{"member": "-2%", "note": "At the charge 0, r²SCAN+rVV10 has another shape or spin than HSE06, and rev-vdW-DF2 starts from that.", "HSE06": 3.81, "r²SCAN+rVV10": 3.89, "rev-vdW-DF2": 3.73}, {"member": "0%", "HSE06": 3.69, "r²SCAN+rVV10": 3.76, "rev-vdW-DF2": 3.55}, {"member": "+2%", "HSE06": 3.29, "r²SCAN+rVV10": 3.37, "rev-vdW-DF2": 3.21}, {"member": "+4%", "HSE06": 2.86, "r²SCAN+rVV10": 2.94, "rev-vdW-DF2": 2.82}], "agreement": {"margin": 0.1, "all methods": {"on_each_member's_sign": {"agree": 4, "disagree": 0}, "on_each_pair's_order": {"agree": 6, "disagree": 0}}, "r²SCAN+rVV10 against HSE06": {"on_each_member's_sign": {"agree": 4, "disagree": 0}, "on_each_pair's_order": {"agree": 6, "disagree": 0}, "mean_difference": 0.0775, "mean_absolute_difference_as_percent_of_the_mean_size": 2.3, "mean_absolute_difference_in_changes_between_members_as_percent_of_their_mean_size": 0.9}, "rev-vdW-DF2 against HSE06": {"on_each_member's_sign": {"agree": 4, "disagree": 0}, "on_each_pair's_order": {"agree": 6, "disagree": 0}, "mean_difference": -0.085, "mean_absolute_difference_as_percent_of_the_mean_size": 2.5, "mean_absolute_difference_in_changes_between_members_as_percent_of_their_mean_size": 9.2}}}, {"quantity": "the (+1/0) level, in eV above the middle of each method's own gap", "methods_and_checks": ["Plane-wave DFT, of single defects or pairs in free-standing monolayers, in cells of 72 to 252 sites at Γ, with no spin–orbit coupling. Each charge's lowest shape and spin was searched for, and charged cells are corrected to a lone defect. HSE06, r²SCAN+rVV10 and rev-vdW-DF2 are relaxed on their own lattices. The screened hybrid, whose exact exchange follows the sheet's screening, is a single point on HSE06's structure. X_Y is X on a site of Y, v a vacancy, ad an adatom and i an interstitial. The levels missed their lab check, by about 15% of the gap against 12 that were measured on substrates, and ordered those no better than chance. HSE06's type of doping was right in 24 of 26 cases. No formation energy was checked against a measurement."], "members": [{"member": "-2%", "note": "HSE06's gap is 2.50 eV. At the charge 0, r²SCAN+rVV10 has another shape or spin than HSE06, and rev-vdW-DF2 starts from that.", "HSE06": -1.0, "screened hybrid": -0.95, "r²SCAN+rVV10": -0.97, "rev-vdW-DF2": -0.78}, {"member": "0%", "note": "HSE06's gap is 2.22 eV. At the charge +1, r²SCAN+rVV10 has another shape or spin than HSE06, and rev-vdW-DF2 starts from that.", "HSE06": -1.21, "screened hybrid": -1.08, "r²SCAN+rVV10": -1.22, "rev-vdW-DF2": -1.24}, {"member": "+2%", "note": "No such level was found in or near the gap."}, {"member": "+4%", "note": "No such level was found in or near the gap."}], "agreement": {"margin": 0.1, "all methods": {"on_each_member's_sign": {"agree": 2, "disagree": 0}, "on_each_pair's_order": {"agree": 1, "disagree": 0}}, "screened hybrid against HSE06": {"on_each_member's_sign": {"agree": 2, "disagree": 0}, "on_each_pair's_order": {"agree": 1, "disagree": 0}, "mean_difference": 0.09, "mean_absolute_difference_as_percent_of_the_mean_size": 8.1, "mean_absolute_difference_in_changes_between_members_as_percent_of_their_mean_size": 38.1}, "r²SCAN+rVV10 against HSE06": {"on_each_member's_sign": {"agree": 2, "disagree": 0}, "on_each_pair's_order": {"agree": 1, "disagree": 0}, "mean_difference": 0.01, "mean_absolute_difference_as_percent_of_the_mean_size": 1.8, "mean_absolute_difference_in_changes_between_members_as_percent_of_their_mean_size": 19.0}, "rev-vdW-DF2 against HSE06": {"on_each_member's_sign": {"agree": 2, "disagree": 0}, "on_each_pair's_order": {"agree": 1, "disagree": 0}, "mean_difference": 0.095, "mean_absolute_difference_as_percent_of_the_mean_size": 11.3, "mean_absolute_difference_in_changes_between_members_as_percent_of_their_mean_size": 119.0}}}, {"quantity": "the (0/-1) level, in eV above the middle of each method's own gap", "methods_and_checks": ["Plane-wave DFT, of single defects or pairs in free-standing monolayers, in cells of 72 to 252 sites at Γ, with no spin–orbit coupling. Each charge's lowest shape and spin was searched for, and charged cells are corrected to a lone defect. HSE06, r²SCAN+rVV10 and rev-vdW-DF2 are relaxed on their own lattices. The screened hybrid, whose exact exchange follows the sheet's screening, is a single point on HSE06's structure. X_Y is X on a site of Y, v a vacancy, ad an adatom and i an interstitial. The levels missed their lab check, by about 15% of the gap against 12 that were measured on substrates, and ordered those no better than chance. HSE06's type of doping was right in 24 of 26 cases. No formation energy was checked against a measurement."], "members": [{"member": "-2%", "note": "HSE06's gap is 2.50 eV. At the charge 0, r²SCAN+rVV10 has another shape or spin than HSE06, and rev-vdW-DF2 starts from that.", "HSE06": -0.21, "screened hybrid": -0.17, "r²SCAN+rVV10": -0.2, "rev-vdW-DF2": -0.13}, {"member": "0%", "note": "HSE06's gap is 2.22 eV.", "HSE06": -0.06, "screened hybrid": -0.13, "r²SCAN+rVV10": -0.07, "rev-vdW-DF2": 0.01}, {"member": "+2%", "note": "HSE06's gap is 1.75 eV.", "HSE06": 0.24, "screened hybrid": 0.14, "r²SCAN+rVV10": 0.19, "rev-vdW-DF2": 0.25}, {"member": "+4%", "note": "HSE06's gap is 1.29 eV.", "HSE06": 0.52, "screened hybrid": 0.42, "r²SCAN+rVV10": 0.46, "rev-vdW-DF2": 0.49}], "agreement": {"margin": 0.1, "all methods": {"on_each_member's_sign": {"agree": 3, "disagree": 0, "too_close_to_tell": 1}, "on_each_pair's_order": {"agree": 5, "disagree": 0, "too_close_to_tell": 1}}, "screened hybrid against HSE06": {"on_each_member's_sign": {"agree": 3, "disagree": 0, "too_close_to_tell": 1}, "on_each_pair's_order": {"agree": 5, "disagree": 0, "too_close_to_tell": 1}, "mean_difference": -0.0575, "mean_absolute_difference_as_percent_of_the_mean_size": 30.1, "mean_absolute_difference_in_changes_between_members_as_percent_of_their_mean_size": 18.1}, "r²SCAN+rVV10 against HSE06": {"on_each_member's_sign": {"agree": 3, "disagree": 0, "too_close_to_tell": 1}, "on_each_pair's_order": {"agree": 6, "disagree": 0}, "mean_difference": -0.0275, "mean_absolute_difference_as_percent_of_the_mean_size": 12.6, "mean_absolute_difference_in_changes_between_members_as_percent_of_their_mean_size": 10.0}, "rev-vdW-DF2 against HSE06": {"on_each_member's_sign": {"agree": 3, "disagree": 0, "too_close_to_tell": 1}, "on_each_pair's_order": {"agree": 6, "disagree": 0}, "mean_difference": 0.0325, "mean_absolute_difference_as_percent_of_the_mean_size": 18.4, "mean_absolute_difference_in_changes_between_members_as_percent_of_their_mean_size": 15.7}}}]}